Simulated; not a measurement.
{"series": "Si on N's site in different crystals, at a charge of −1, as a scatterer of heat", "what_changes": "the host, in order of its own conductivity", "about": "These values are gathered from the members' own records, and the series may have further members that aren't given here. A pair of members is compared in the methods that have both. The methods disagree on it if two put it in opposite orders, each by more than any stated margin, and it's otherwise too close to tell if one is within that margin. Signs are counted likewise. A percentage is null where the mean size is within the margin. Agreement between methods doesn't show that they're right.", "quantities": [{"quantity": "the thermal resistivity that 1e20 defects per cm³ add at 300 K, in m K/kW", "methods_and_checks": ["Each value is from VASP's force constants in that method, our T-matrix for one defect, and phono3py's Boltzmann equation, with our own sum over the three lowest branches. HSE06 and PBEsol take part of their force constants from r²SCAN, so the three aren't independent. Scattering by free carriers is left out, and for dopants that give them the measured added resistivity is typically four times r²SCAN's. For other impurities r²SCAN's is typically off by a factor of 1.6, either way. Both missed our pass mark of 1.5. Defects nearly always lower the conductivity, so the tally of signs says little here."], "members": [{"member": "GaN", "r²SCAN": 3.65, "HSE06": 3.69, "PBEsol": 4.27}, {"member": "AlN", "r²SCAN": 4.18, "HSE06": 4.3, "PBEsol": 5.14}, {"member": "cubic BN", "r²SCAN": 0.93, "HSE06": 0.885, "PBEsol": 0.961}], "agreement": {"all methods": {"on_each_member's_sign": {"agree": 3, "disagree": 0}, "on_each_pair's_order": {"agree": 3, "disagree": 0}}, "HSE06 against r²SCAN": {"on_each_member's_sign": {"agree": 3, "disagree": 0}, "on_each_pair's_order": {"agree": 3, "disagree": 0}, "mean_difference": 0.0383, "mean_absolute_difference_as_percent_of_the_mean_size": 2.3, "mean_absolute_difference_in_changes_between_members_as_percent_of_their_mean_size": 5.1}, "PBEsol against r²SCAN": {"on_each_member's_sign": {"agree": 3, "disagree": 0}, "on_each_pair's_order": {"agree": 3, "disagree": 0}, "mean_difference": 0.537, "mean_absolute_difference_as_percent_of_the_mean_size": 18.4, "mean_absolute_difference_in_changes_between_members_as_percent_of_their_mean_size": 28.6}}}, {"quantity": "the fall in the conductivity, as a mean over directions, at 300 K with 1e20 defects per cm³, in per cent", "methods_and_checks": ["Each value is from VASP's force constants in that method, our T-matrix for one defect, and phono3py's Boltzmann equation, with our own sum over the three lowest branches. HSE06 and PBEsol take part of their force constants from r²SCAN, so the three aren't independent. Scattering by free carriers is left out, and for dopants that give them the measured added resistivity is typically four times r²SCAN's. For other impurities r²SCAN's is typically off by a factor of 1.6, either way. Both missed our pass mark of 1.5. Defects nearly always lower the conductivity, so the tally of signs says little here."], "members": [{"member": "GaN", "r²SCAN": 46.3, "HSE06": 46.4, "PBEsol": 48.5}, {"member": "AlN", "r²SCAN": 58.6, "HSE06": 59.0, "PBEsol": 61.3}, {"member": "cubic BN", "r²SCAN": 42.3, "HSE06": 43.7, "PBEsol": 44.8}], "agreement": {"margin": 1.0, "all methods": {"on_each_member's_sign": {"agree": 3, "disagree": 0}, "on_each_pair's_order": {"agree": 3, "disagree": 0}}, "HSE06 against r²SCAN": {"on_each_member's_sign": {"agree": 3, "disagree": 0}, "on_each_pair's_order": {"agree": 3, "disagree": 0}, "mean_difference": 0.633, "mean_absolute_difference_as_percent_of_the_mean_size": 1.3, "mean_absolute_difference_in_changes_between_members_as_percent_of_their_mean_size": 8.0}, "PBEsol against r²SCAN": {"on_each_member's_sign": {"agree": 3, "disagree": 0}, "on_each_pair's_order": {"agree": 3, "disagree": 0}, "mean_difference": 2.47, "mean_absolute_difference_as_percent_of_the_mean_size": 5.0, "mean_absolute_difference_in_changes_between_members_as_percent_of_their_mean_size": 3.1}}}, {"quantity": "the guest's mean stiffness against being moved alone, as a change in per cent from that of the atom that it replaces", "methods_and_checks": ["Each value is from VASP's force constants in that method, our T-matrix for one defect, and phono3py's Boltzmann equation, with our own sum over the three lowest branches. HSE06 and PBEsol take part of their force constants from r²SCAN, so the three aren't independent. Scattering by free carriers is left out, and for dopants that give them the measured added resistivity is typically four times r²SCAN's. For other impurities r²SCAN's is typically off by a factor of 1.6, either way. Both missed our pass mark of 1.5."], "members": [{"member": "GaN", "r²SCAN": 20.0, "HSE06": 19.0, "PBEsol": 20.0}, {"member": "AlN", "r²SCAN": 9.0, "HSE06": 8.0, "PBEsol": 6.0}, {"member": "cubic BN", "r²SCAN": 27.0, "HSE06": 22.0, "PBEsol": 22.0}], "agreement": {"margin": 2.0, "all methods": {"on_each_member's_sign": {"agree": 3, "disagree": 0}, "on_each_pair's_order": {"agree": 2, "disagree": 0, "too_close_to_tell": 1}}, "HSE06 against r²SCAN": {"on_each_member's_sign": {"agree": 3, "disagree": 0}, "on_each_pair's_order": {"agree": 3, "disagree": 0}, "mean_difference": -2.33, "mean_absolute_difference_as_percent_of_the_mean_size": 12.5, "mean_absolute_difference_in_changes_between_members_as_percent_of_their_mean_size": 22.2}, "PBEsol against r²SCAN": {"on_each_member's_sign": {"agree": 3, "disagree": 0}, "on_each_pair's_order": {"agree": 2, "disagree": 0, "too_close_to_tell": 1}, "mean_difference": -2.67, "mean_absolute_difference_as_percent_of_the_mean_size": 14.3, "mean_absolute_difference_in_changes_between_members_as_percent_of_their_mean_size": 27.8}}}]}